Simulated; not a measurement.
{"formula": "NbFeGe", "space_group": "Amm2", "property": "orbital make-up of the electronic states", "method": {"name": "r²SCAN, with Löwdin's projections of the states", "program": "our DFT code", "known_error": "In our tests on 61 crystals, our DFT code and VASP agreed within 0.05 eV on a centre and 1 point on a share nine times in ten, but another choice of orbitals often changes a share by 10 to 60% of itself, and typically moves a centre by 0.1 eV, or by 0.3 for an early metal's d and 0.7 for a metal's p."}, "notes": ["Our DFT code projects the states on free atoms' orbitals, made orthogonal by Löwdin's method, and our own script averages over energy, so counts and shares are approximate.", "A shell's centre is the mean energy of the middle 80% of its filled states, over all its element's atoms, and its marks are the means around their 10% and 90% points. Its count includes its share of the bonds, so a formally empty shell has one too.", "Energies are from the Fermi level, and states are counted down to −12 eV, or −17 for Nb 4d, Ge 4s and Ge 4p. A shell may have gaps between its marks, so its centre is a mean and needn't be a level. Weight in a distant band can pull a mark far out, and the centre too.", "Densities of states are of both spins, and are converged to about 5%, except beside narrow peaks and in dips. Those at the Fermi level are averaged over about 0.1 eV, so beside a steep edge they take in its tail.", "The rest of the states lies in shells that aren't named, such as most elements' outer s, or in no orbital, as between the atoms. Most metals' empty p shells aren't projected on, so their neighbours' counts and shares take in part of that weight.", "The remaining notes are on the crystal's structure and ground state.", "r²SCAN puts the magnetic metals Cr, Fe and Co too low in energy beside many of their compounds, so one that has been made can seem unstable, most of all where that element is among its competing phases.", "r²SCAN can give a metal moments that are too large, or that the real one lacks, and can choose the wrong order."], "structure": {"cell": {"a": 3.553, "b": 11.305, "c": 6.566}, "sites": [["Nb", "2a", 0, 0, 0], ["Nb", "4d", 0, 0.204, 0.3844], ["Fe", "2b", 0.5, 0, 0.3408], ["Fe", "4e", 0.5, 0.129, 0.714], ["Ge", "2a", 0, 0, 0.5929], ["Ge", "4e", 0.5, 0.1654, 0.0888]], "relaxed_in": "r²SCAN", "starting_structure": "a calculated one from the Materials Project"}, "values": {"filled_shells": {"Nb 4d": {"electrons_per_atom": 4.4, "centre_eV": -2.82, "lower_mark_eV": -6.6, "upper_mark_eV": -0.8}, "Fe 3d": {"electrons_per_atom": 6.8, "centre_eV": -2.8, "lower_mark_eV": -4.6, "upper_mark_eV": -0.9}, "Ge 4s": {"electrons_per_atom": 1.3, "centre_eV": -10.1, "lower_mark_eV": -11.1, "upper_mark_eV": -6.9}, "Ge 4p": {"electrons_per_atom": 3.1, "centre_eV": -4.12, "lower_mark_eV": -6.1, "upper_mark_eV": -1.9}}, "states_at_the_fermi_level_per_eV_per_atom": 0.52, "mean_states_per_eV_per_atom_in_ranges_from_the_fermi_level": {"−1.5 to 0 eV": 0.59, "−0.3 to 0 eV": 0.37, "0 to 0.3 eV": 0.66, "0 to 1.5 eV": 0.85}, "shares_at_the_fermi_level_percent": {"Nb 4d": 45, "Fe 3d": 42, "Ge 4p": 7, "Ge 4s": 1, "the rest": 5}, "states_at_the_fermi_level_per_eV_per_atom_of_its_element": {"Nb 4d": 0.7, "Fe 3d": 0.65, "Ge 4s": 0.011, "Ge 4p": 0.11}}, "ground_state": {"method": "r²SCAN", "program": "our DFT code", "energy_above_hull_meV_per_atom": 19, "magnetic_order": "antiferromagnetic"}, "notes_on_the_results": {"notes": ["Within 1.5 eV of the Fermi level the density of states, per eV and atom and averaged over about 0.1 eV, is highest (1.24) at +1.35 eV. Within 1.5 eV of the Fermi level it is lowest (0.34) at −0.15 eV.", "The remaining notes are on the crystal's structure and ground state.", "The crystal's structure is within 0.1 Å of space group P-62m.", "The crystal's relaxation began in space group Ima2 with 18 atoms in the primitive cell, and ended within 0.03 Å of the higher symmetry of space group Amm2.", "The crystal lies 19 meV per atom above another structure of this formula, one from our own calculations in space group P4/nmm."]}, "run_times": {"this_property": ["Our DFT code, r²SCAN single point with density of states (36 atoms, 120 k-points, 600-point k-mesh for the density of states, spin-polarised): 8.1 min on 16 vCPUs (AMD EPYC)."]}}